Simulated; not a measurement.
{"series": "Permittivity and gap: perovskite SrTiO₃ with 1 Hf for Ti in 4 formula units, as a (001) film under biaxial strain", "what_changes": "the strain", "about": "These values are gathered from the members' own records, and the series may have further members that aren't given here. A pair of members is compared in the methods that have both. The methods disagree on it if two put it in opposite orders, each by more than any stated margin, and it's otherwise too close to tell if one is within that margin. Signs are counted likewise. A percentage is null where the mean size is within the margin. Agreement between methods doesn't show that they're right.", "quantities": [{"quantity": "1000 over the static permittivity normal to the film", "methods_and_checks": ["DFT in VASP at 0 K, in small ordered cells, from structures that the learned potential PET-MAD proposed. Each functional has its own relaxations. A ferroelectric cell's permittivity is that of one frozen domain. So a dopant or strain that makes it more polar can lower it here, and yet raise it at room temperature, by bringing the Curie point nearer. No such permittivity has a check against measurements. Of the checks against measurements that bear on such cells, r²SCAN+rVV10 passed 2 and missed 4, as the members' records say. It missed the check of changes with doping and alloying. A doped cell is one arrangement in one shape of cell, either of which can decide the sign of a change. Undoped SrTiO₃ is slightly ferroelectric here in r²SCAN+rVV10 and PBEsol, but not in the LDA, so a change that undoes this can raise its permittivity. The real crystal isn't polar even when cold, because of its ions' quantum motion, which is left out here."], "members": [{"member": "−3%", "note": "By formal charges, its ions' shifts give a polarisation in µC/cm² of 13.1 in r²SCAN+rVV10, 13.7 in PBEsol and 12.2 in the LDA. Its own record lists a doubt.", "r²SCAN+rVV10": 25.4, "PBEsol": 24.3, "LDA": 25.2}, {"member": "−2%", "note": "By formal charges, its ions' shifts give a polarisation in µC/cm² of 11.2 in r²SCAN+rVV10, 11.7 in PBEsol and 10.1 in the LDA. Its own record lists a doubt.", "r²SCAN+rVV10": 25.0, "PBEsol": 24.3, "LDA": 23.7}, {"member": "−1%", "note": "By formal charges, its ions' shifts give a polarisation in µC/cm² of 9.6 in r²SCAN+rVV10, 10.6 in PBEsol and 8.4 in the LDA. Its own record lists a doubt.", "r²SCAN+rVV10": 23.5, "PBEsol": 22.3, "LDA": 20.8}, {"member": "0%", "note": "By formal charges, its ions' shifts give a polarisation in µC/cm² of 12.2 in r²SCAN+rVV10, 15.1 in PBEsol and 11.1 in the LDA. Its own record lists a doubt.", "r²SCAN+rVV10": 19.4, "PBEsol": 19.4, "LDA": 15.8}, {"member": "+1%", "note": "By formal charges, its ions' shifts give a polarisation in µC/cm² of 16.1 in r²SCAN+rVV10, 18.8 in PBEsol and 16.1 in the LDA. Its own record lists a doubt.", "r²SCAN+rVV10": 17.2, "PBEsol": 18.6, "LDA": 14.6}, {"member": "+2%", "note": "By formal charges, its ions' shifts give a polarisation in µC/cm² of 19.9 in r²SCAN+rVV10, 22.6 in PBEsol and 20.4 in the LDA. Its own record lists a doubt.", "r²SCAN+rVV10": 10.0, "PBEsol": 12.9, "LDA": 9.9}, {"member": "+3%", "note": "By formal charges, its ions' shifts give a polarisation in µC/cm² of 24.7 in r²SCAN+rVV10, 27.2 in PBEsol and 25.2 in the LDA. In PBEsol a direction is too flat to resolve, so the value may be as low as 0. Its own record lists a doubt.", "r²SCAN+rVV10": 6.1, "PBEsol": 2.3, "LDA": 5.7}], "agreement": {"margin": 0.4, "all methods": {"on_each_member's_sign": {"agree": 7, "disagree": 0}, "on_each_pair's_order": {"agree": 20, "disagree": 0, "too_close_to_tell": 1}}, "PBEsol against r²SCAN+rVV10": {"on_each_member's_sign": {"agree": 7, "disagree": 0}, "on_each_pair's_order": {"agree": 20, "disagree": 0, "too_close_to_tell": 1}, "mean_difference": -0.357, "mean_absolute_difference_as_percent_of_the_mean_size": 8.8, "mean_absolute_difference_in_changes_between_members_as_percent_of_their_mean_size": 28.0}, "LDA against r²SCAN+rVV10": {"on_each_member's_sign": {"agree": 7, "disagree": 0}, "on_each_pair's_order": {"agree": 20, "disagree": 0, "too_close_to_tell": 1}, "mean_difference": -1.56, "mean_absolute_difference_as_percent_of_the_mean_size": 8.6, "mean_absolute_difference_in_changes_between_members_as_percent_of_their_mean_size": 18.8}}}, {"quantity": "1000 over the mean static permittivity", "methods_and_checks": ["DFT in VASP at 0 K, in small ordered cells, from structures that the learned potential PET-MAD proposed. Each functional has its own relaxations. A ferroelectric cell's permittivity is that of one frozen domain. So a dopant or strain that makes it more polar can lower it here, and yet raise it at room temperature, by bringing the Curie point nearer. No such permittivity has a check against measurements. Of the checks against measurements that bear on such cells, r²SCAN+rVV10 passed 2 and missed 4, as the members' records say. It missed the check of changes with doping and alloying. A doped cell is one arrangement in one shape of cell, either of which can decide the sign of a change. Undoped SrTiO₃ is slightly ferroelectric here in r²SCAN+rVV10 and PBEsol, but not in the LDA, so a change that undoes this can raise its permittivity. The real crystal isn't polar even when cold, because of its ions' quantum motion, which is left out here."], "members": [{"member": "−3%", "note": "By formal charges, its ions' shifts give a polarisation in µC/cm² of 13.1 in r²SCAN+rVV10, 13.7 in PBEsol and 12.2 in the LDA. Its own record lists a doubt.", "r²SCAN+rVV10": 18.5, "PBEsol": 16.0, "LDA": 19.3}, {"member": "−2%", "note": "By formal charges, its ions' shifts give a polarisation in µC/cm² of 11.2 in r²SCAN+rVV10, 11.7 in PBEsol and 10.1 in the LDA. Its own record lists a doubt.", "r²SCAN+rVV10": 13.2, "PBEsol": 10.2, "LDA": 14.4}, {"member": "−1%", "note": "By formal charges, its ions' shifts give a polarisation in µC/cm² of 9.6 in r²SCAN+rVV10, 10.6 in PBEsol and 8.4 in the LDA. Its own record lists a doubt.", "r²SCAN+rVV10": 3.9, "PBEsol": 3.6, "LDA": 6.8}, {"member": "0%", "note": "By formal charges, its ions' shifts give a polarisation in µC/cm² of 12.2 in r²SCAN+rVV10, 15.1 in PBEsol and 11.1 in the LDA. Its own record lists a doubt.", "r²SCAN+rVV10": 11.8, "PBEsol": 13.4, "LDA": 8.7}, {"member": "+1%", "note": "By formal charges, its ions' shifts give a polarisation in µC/cm² of 16.1 in r²SCAN+rVV10, 18.8 in PBEsol and 16.1 in the LDA. Its own record lists a doubt.", "r²SCAN+rVV10": 15.7, "PBEsol": 16.4, "LDA": 14.0}, {"member": "+2%", "note": "By formal charges, its ions' shifts give a polarisation in µC/cm² of 19.9 in r²SCAN+rVV10, 22.6 in PBEsol and 20.4 in the LDA. Its own record lists a doubt.", "r²SCAN+rVV10": 14.1, "PBEsol": 15.4, "LDA": 13.8}, {"member": "+3%", "note": "By formal charges, its ions' shifts give a polarisation in µC/cm² of 24.7 in r²SCAN+rVV10, 27.2 in PBEsol and 25.2 in the LDA. In PBEsol a direction is too flat to resolve, so the value may be as low as 0. Its own record lists a doubt.", "r²SCAN+rVV10": 11.3, "PBEsol": 5.7, "LDA": 11.0}], "agreement": {"margin": 0.4, "all methods": {"on_each_member's_sign": {"agree": 7, "disagree": 0}, "on_each_pair's_order": {"agree": 15, "disagree": 3, "too_close_to_tell": 3}}, "PBEsol against r²SCAN+rVV10": {"on_each_member's_sign": {"agree": 7, "disagree": 0}, "on_each_pair's_order": {"agree": 19, "disagree": 1, "too_close_to_tell": 1}, "mean_difference": -1.11, "mean_absolute_difference_as_percent_of_the_mean_size": 16.9, "mean_absolute_difference_in_changes_between_members_as_percent_of_their_mean_size": 60.8}, "LDA against r²SCAN+rVV10": {"on_each_member's_sign": {"agree": 7, "disagree": 0}, "on_each_pair's_order": {"agree": 17, "disagree": 2, "too_close_to_tell": 2}, "mean_difference": -0.0714, "mean_absolute_difference_as_percent_of_the_mean_size": 11.6, "mean_absolute_difference_in_changes_between_members_as_percent_of_their_mean_size": 45.4}}}, {"quantity": "the permittivity between fields of ±1 MV/cm normal to the film", "methods_and_checks": ["DFT in VASP at 0 K, in small ordered cells, from structures that the learned potential PET-MAD proposed. Each functional has its own relaxations. Of the checks against measurements that bear on such cells, r²SCAN+rVV10 passed none and missed 1, as the members' records say. A doped cell is one arrangement in one shape of cell, either of which can decide the sign of a change."], "members": [{"member": "−3%", "note": "Its own record lists a doubt.", "r²SCAN+rVV10": 39.4, "PBEsol": 41.1, "LDA": 39.8}, {"member": "−2%", "note": "Its own record lists a doubt.", "r²SCAN+rVV10": 40.2, "PBEsol": 41.3, "LDA": 43.1}, {"member": "−1%", "note": "Its own record lists a doubt.", "r²SCAN+rVV10": 43.6, "PBEsol": 46.6, "LDA": 52.3}, {"member": "0%", "note": "The field switches it in the LDA. Its own record lists a doubt.", "r²SCAN+rVV10": 57.2, "PBEsol": 54.2, "LDA": 191.0}, {"member": "+1%", "note": "The field switches it in every functional. Its own record lists a doubt.", "r²SCAN+rVV10": 168.0, "PBEsol": 180.0, "LDA": 158.0}, {"member": "+2%", "note": "The field switches it in every functional. Its own record lists a doubt.", "r²SCAN+rVV10": 146.0, "PBEsol": 162.0, "LDA": 143.0}, {"member": "+3%", "note": "Its own record lists a doubt.", "r²SCAN+rVV10": 99.9, "PBEsol": 114.0, "LDA": 95.9}], "agreement": {"margin": 4.7, "all methods": {"on_each_member's_sign": {"agree": 7, "disagree": 0}, "on_each_pair's_order": {"agree": 15, "disagree": 3, "too_close_to_tell": 3}}, "PBEsol against r²SCAN+rVV10": {"on_each_member's_sign": {"agree": 7, "disagree": 0}, "on_each_pair's_order": {"agree": 18, "disagree": 0, "too_close_to_tell": 3}, "mean_difference": 6.41, "mean_absolute_difference_as_percent_of_the_mean_size": 8.6, "mean_absolute_difference_in_changes_between_members_as_percent_of_their_mean_size": 14.3}, "LDA against r²SCAN+rVV10": {"on_each_member's_sign": {"agree": 7, "disagree": 0}, "on_each_pair's_order": {"agree": 15, "disagree": 3, "too_close_to_tell": 3}, "mean_difference": 18.4, "mean_absolute_difference_as_percent_of_the_mean_size": 27.4, "mean_absolute_difference_in_changes_between_members_as_percent_of_their_mean_size": 70.8}}}, {"quantity": "the gap, in eV", "methods_and_checks": ["DFT in VASP at 0 K, in small ordered cells, from structures that the learned potential PET-MAD proposed. Each functional has its own relaxations, but for the hybrids and any G₀W₀, which are on the r²SCAN+rVV10 structures. Of the checks against measurements that bear on such cells, HSE06 passed 1 and missed none, as the members' records say. A doped cell is one arrangement in one shape of cell, either of which can decide the sign of a change."], "members": [{"member": "−3%", "note": "Its own record lists a doubt.", "r²SCAN+rVV10": 2.61, "PBEsol": 2.24, "LDA": 2.2, "HSE06": 3.76, "dielectric-dependent hybrid": 3.86}, {"member": "−2%", "note": "Its own record lists a doubt.", "r²SCAN+rVV10": 2.53, "PBEsol": 2.15, "LDA": 2.17, "HSE06": 3.67, "dielectric-dependent hybrid": 3.76}, {"member": "−1%", "note": "Its own record lists a doubt.", "r²SCAN+rVV10": 2.47, "PBEsol": 2.12, "LDA": 2.1, "HSE06": 3.6, "dielectric-dependent hybrid": 3.68}, {"member": "0%", "note": "Its own record lists a doubt.", "r²SCAN+rVV10": 2.65, "PBEsol": 2.35, "LDA": 2.19, "HSE06": 3.79, "dielectric-dependent hybrid": 3.9}, {"member": "+1%", "note": "Its own record lists a doubt.", "r²SCAN+rVV10": 2.89, "PBEsol": 2.57, "LDA": 2.43, "HSE06": 4.04, "dielectric-dependent hybrid": 4.17}, {"member": "+2%", "note": "Its own record lists a doubt.", "r²SCAN+rVV10": 3.02, "PBEsol": 2.66, "LDA": 2.59, "HSE06": 4.17, "dielectric-dependent hybrid": 4.31}, {"member": "+3%", "note": "Its own record lists a doubt.", "r²SCAN+rVV10": 3.08, "PBEsol": 2.71, "LDA": 2.68, "HSE06": 4.24, "dielectric-dependent hybrid": 4.41}], "agreement": {"margin": 0.02, "all methods": {"on_each_member's_sign": {"agree": 7, "disagree": 0}, "on_each_pair's_order": {"agree": 19, "disagree": 0, "too_close_to_tell": 2}}, "PBEsol against r²SCAN+rVV10": {"on_each_member's_sign": {"agree": 7, "disagree": 0}, "on_each_pair's_order": {"agree": 21, "disagree": 0}, "mean_difference": -0.35, "mean_absolute_difference_as_percent_of_the_mean_size": 12.7, "mean_absolute_difference_in_changes_between_members_as_percent_of_their_mean_size": 11.7}, "LDA against r²SCAN+rVV10": {"on_each_member's_sign": {"agree": 7, "disagree": 0}, "on_each_pair's_order": {"agree": 19, "disagree": 0, "too_close_to_tell": 2}, "mean_difference": -0.413, "mean_absolute_difference_as_percent_of_the_mean_size": 15.0, "mean_absolute_difference_in_changes_between_members_as_percent_of_their_mean_size": 16.5}, "HSE06 against r²SCAN+rVV10": {"on_each_member's_sign": {"agree": 7, "disagree": 0}, "on_each_pair's_order": {"agree": 21, "disagree": 0}, "mean_difference": 1.15, "mean_absolute_difference_as_percent_of_the_mean_size": 41.7, "mean_absolute_difference_in_changes_between_members_as_percent_of_their_mean_size": 3.9}, "dielectric-dependent hybrid against r²SCAN+rVV10": {"on_each_member's_sign": {"agree": 7, "disagree": 0}, "on_each_pair's_order": {"agree": 21, "disagree": 0}, "mean_difference": 1.26, "mean_absolute_difference_as_percent_of_the_mean_size": 45.9, "mean_absolute_difference_in_changes_between_members_as_percent_of_their_mean_size": 16.5}}}]}